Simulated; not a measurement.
{"subject": "Diffusion of one Ni adatom on Zr(0001)", "series": ["Adatoms on Zr(0001), in which the adatom changes", "Ni adatoms on metals' close-packed faces, in which the substrate's metal changes"], "substrate": "The cell has Zr₆₄ and one adatom, in 12.74 × 12.74 Å at 60°, and is 22.8 Å high. It was cut from the hcp crystal (a = 3.185 Å in PBEsol, and r²SCAN+rVV10's c/a of 1.589), with close-packed rows along x, and its lowest 32 atoms are held. The clean slab was relaxed in each semilocal method, also from one random shake, which found nothing lower by over 0.02 eV. No other reconstruction was tried, whatever the real face does.", "method": {"PBEsol": "Plane-wave PAW in the DFT code, with a cutoff of 420 eV (the middle of a smooth one), 3 × 3 k-points centred on Γ, Gaussian smearing of 0.15 eV extrapolated to zero, and a dipole correction. Sites and saddles were run without spin, unless a test of each found a lower magnetic state. Each site and saddle is converged to 0.03 eV/Å on DFT's own forces, and each saddle's DFT curvature along its path is negative or nearly zero, unless a doubt says otherwise. Forces had an SCF tolerance of 1e-6 eV an atom, which is looser than the default. Each energy had the default, and the program's search for lower electronic states. In a magnetic slab that search keeps the order of the slab's moments.", "r²SCAN+rVV10": "Converged in the same way at its own lattice constant (+1.5%), with a cutoff of 510 eV. Its points began at PBEsol's, and it had no search of its own for other sites or paths.", "RPBE": "Converged in the same way at its own lattice constant (+2.4%), with a cutoff of 420 eV. Its points began at PBEsol's, and it had no search of its own for other sites or paths.", "search": "The learned potential PET-OMat-S v1.0.0 and then PET-OMAD-S v1.0.0, corrected to this case's 15 PBEsol points, proposed the structures. From 6 unlike places it found 1 site and traced 1 path between sites. Exchange with the surface's atoms isn't covered. Every energy here is DFT's, but which sites a saddle joins, and the stability of each point in other directions, rest on that corrected potential.", "left_out": "The energies have no zero-point or thermal part, and no spin–orbit coupling. The cell is neutral, and the surface has no defects but those named."}, "known_errors": ["Against 87 measured barriers on flat faces, mostly of metals, r²SCAN+rVV10's median error is 26% (0.08 eV), more often too high than too low, which misses our mark of 20%. Between cases that share an adatom or a substrate and differ by over 0.1 eV, it has the right order in 169 of 186 pairs, with a mean error of 47% of the mean difference. The measurements have errors too, and those of different laboratories sometimes differ severalfold. On the 67 that all three have, the median errors are 25% in r²SCAN+rVV10, 26% in PBEsol and 19% in RPBE.", "Against 26 measured adsorption energies of metal atoms, nearly all on metals, r²SCAN+rVV10's median error is 26% (0.53 eV; always guessing the measured median gives 15%), and it binds too strongly in 21. That misses our mark of 10%.", "A harder search from other starts, begun on another potential, was made for 24 random cases of this sort. It changed none of 31 barriers by over 0.03 eV, and 2 more had a value in only one of the searches. Rearranged structures are only met by chance, and it met one over 0.1 eV below the usual search's lowest in 1 of those cases. In one its lowest site was 1.6 eV (20%) higher.", "In 15 random cases on flat metals, two more layers with a finer k-mesh and more vacuum changed barriers by a mean of 0.01 eV (2% of their mean size) and at most 0.03 eV, and adsorption energies by a mean of 0.04 eV (1% or less of their mean size) and at most 0.14 eV. In 1 case the larger cell gave no barrier. In one more the two cells' lowest sites were unlike structures, 2.8 eV apart.", "In 11 random cases on flat metals, a wider cell changed barriers by a mean of 0.01 eV (3% of their mean size) and at most 0.07 eV, and adsorption energies by a mean of 0.04 eV (1% of their mean size) and at most 0.11 eV. In one more the two cells' lowest sites were unlike structures, 1.1 eV apart."], "meanings": "An adsorption energy is from the clean slab and the free atom, and is negative where the atom binds. A barrier for hopping is the highest saddle on the lowest route that was found from the adatom's lowest site to a copy of it, less that site's energy. A structure counts as rearranged, and not as a site, if an atom of the slab has left its place, or if the adatom lies over 2 Å below where it would touch the slab from above (by covalent radii).", "doubts": ["Some of these results are doubtful; see the notes after them."], "energies_eV": {"barrier for hopping, in the easiest direction": {"PBEsol": 0.244, "r²SCAN+rVV10": 0.209, "RPBE": 0.195}, "adsorption energy": {"PBEsol": -5.498, "r²SCAN+rVV10": -4.631, "RPBE": -4.421}, "adsorption energy in the rearranged structure": {"PBEsol": -5.948}}, "agreement_between_methods": ["The barrier for hopping spans 0.049 eV among these 3 methods, or 23% of their mean size.", "The adsorption energy spans 1.077 eV among these 3 methods, or 22% of their mean size.", "They agree on the sign of each energy that more than one of them gives."], "rates_per_second": {"about": "At 25, 100, 250 and 400 °C, for crossing one copy of that saddle from the site that its barrier counts from, by transition-state theory with no tunnelling or recrossing. Every method takes PBEsol's prefactors, which treat the adatom alone, on a held slab, as a quantum harmonic oscillator. The prefactors haven't been checked against measurements, and an error of 0.1 eV in a barrier changes a rate 49-fold at 25 °C and 5.6-fold at 400 °C.", "hopping, in the easiest direction": {"prefactor": "3.7e12, 3.7e12, 3.7e12, 3.7e12 (from vibrations of 3.1, 3.2 and 6.2 THz at the site, and 2.8 and 6.0 THz across the saddle)", "PBEsol": "2.8e8, 1.9e9, 1.6e10, 5.5e10", "r²SCAN+rVV10": "1.1e9, 5.6e9, 3.6e10, 1.0e11", "RPBE": "1.9e9, 8.6e9, 4.9e10, 1.3e11", "fastest_over_slowest": "6.7, 4.6, 3, 2.3"}}, "routes_in_PBEsol": {"barrier for hopping, in the easiest direction": "Routes of this height span the whole plane. On the corrected potential one of them has 1 move, of 3.2 Å, and advances by (3.2, 0.0) Å."}, "sites_and_saddles_in_PBEsol": {"lowest site": {"place": "an fcc hollow (above no atom of the second layer)", "nearest_neighbours_A": "1 Zr at 2.49, 2 Zr at 2.50", "height_over_the_clean_slab's_outermost_atom_A": 1.67, "most_displaced_atom_of_the_slab": "Zr, by 0.08 Å", "adatom's_Hirshfeld_moment_muB": 0.0, "change_in_the_work_function_eV": -0.02, "atoms_around_the_adatom_A": "Ni 0.00 0.00 0.00; Zr 1.57 0.91 -1.71; Zr -0.02 -1.83 -1.70; Zr -1.60 0.91 -1.70; Zr 3.13 -1.83 -1.62; Zr -0.02 3.64 -1.62; Zr -3.19 -1.83 -1.63"}, "saddle of the hop": {"energy_over_the_lowest_site_eV": 0.244, "place": "an hcp hollow (above an atom of the second layer)", "nearest_neighbours_A": "1 Zr at 2.49, 1 Zr at 2.51, 1 Zr at 2.52", "height_over_the_clean_slab's_outermost_atom_A": 1.72, "most_displaced_atom_of_the_slab": "Zr, by 0.08 Å", "adatom's_Hirshfeld_moment_muB": 0.0, "change_in_the_work_function_eV": -0.01, "adatom's_rough_share_of_the_motion_along_the_path": 0.61, "atoms_around_the_adatom_A": "Ni 0.00 0.00 0.00; Zr -1.51 -0.91 -1.76; Zr 0.08 1.82 -1.73; Zr 1.63 -0.89 -1.71; Zr -3.12 1.85 -1.65; Zr 0.07 -3.68 -1.66; Zr 3.28 1.86 -1.67"}, "rearranged structure": {"energy_over_the_lowest_site_eV": -0.45, "place": "beneath the surface", "nearest_neighbours_A": "1 Zr at 2.39, 2 Zr at 2.52, 2 Zr at 2.57", "height_over_the_clean_slab's_outermost_atom_A": -0.59, "most_displaced_atom_of_the_slab": "Zr, by 1.25 Å, with its neighbours 1 Ni at 2.39, 2 Zr at 2.99, 2 Zr at 3.03, 1 Zr at 3.21 Å", "adatom's_Hirshfeld_moment_muB": 0.0, "change_in_the_work_function_eV": -0.22, "atoms_around_the_adatom_A": "Ni 0.00 0.00 0.00; Zr 0.00 -1.72 1.66; Zr 1.60 1.83 0.65; Zr -1.60 1.83 0.64; Zr -1.63 -0.10 -1.99; Zr 1.63 -0.10 -1.99; Zr 0.00 -2.65 -1.41; Zr -2.75 -1.16 0.52; Zr 2.75 -1.17 0.52; Zr 0.00 2.62 -1.76"}}, "clean_surface": {"work_function_eV": {"PBEsol": 4.28, "r²SCAN+rVV10": 4.06, "RPBE": 4.03}, "top_layer's_d_band_centre_from_the_Fermi_level_eV": {"PBEsol": {"Zr": 1.35}}, "largest_Hirshfeld_moment_of_an_atom_muB": {"PBEsol": 0.0, "r²SCAN+rVV10": 1.06, "RPBE": 0.62}}, "free_atom": {"moment_muB": {"PBEsol": 2.0, "r²SCAN+rVV10": 2.0, "RPBE": 2.0}}, "notes_on_the_results": {"doubts": ["The search met a structure in which the atom has gone beneath the surface, or displaced or reacted with its atoms, and which is 0.45 eV lower in PBEsol. So any barriers are those of a metastable adatom, and the barrier to that structure, which wasn't calculated, may be lower.", "For the lowest site, saddle of the hop and clean slab, the program warned in RPBE that it couldn't confirm the electronic state as the lowest.", "The clean slab is magnetic in r²SCAN+rVV10 (up to 1.06 μB on an atom) and RPBE (up to 0.62 μB on an atom), but not in PBEsol. That magnetism may be an error of the functional, which its values then carry."]}, "run_times": ["r²SCAN+rVV10 relaxation of a bulk metal in the DFT code (2 atoms): 15 s on 8 vCPUs (AMD EPYC).", "r²SCAN+rVV10 relaxation of a clean slab (64 atoms): 4,417 s on 16 vCPUs (AMD EPYC).", "PBEsol relaxation of a bulk metal in the DFT code (2 atoms): 10 s on 8 vCPUs (AMD EPYC).", "PBEsol relaxation of a clean slab, 2 runs (64 atoms): 70 to 541 s each on 16 vCPUs (AMD EPYC).", "search for sites and paths on the learned potential PET-OMat-S v1.0.0 (65 atoms): 49 s on 8 vCPUs (Intel Xeon).", "PBEsol single points that steer the search in the DFT code, 4 runs (65 atoms): 12 to 16 s each on one H100.", "search for sites and paths on the learned potential PET-OMAD-S v1.0.0, corrected to the DFT points so far, 3 runs (65 atoms): 62 to 188 s each on 8 vCPUs (AMD EPYC, Intel Xeon).", "PBEsol points that settle a minimum, and its search for lower states, in the DFT code, 2 runs (65 atoms): 33 to 49 s each on one H100.", "PBEsol points that settle a saddle, and its search for lower states, in the DFT code (65 atoms): 37 s on one H100.", "PBEsol single point of a clean slab, with the search for lower states, in the DFT code (64 atoms): 431 s on 16 vCPUs (AMD EPYC).", "PBEsol states of a free atom in the DFT code (1 atoms): 58 s on 8 vCPUs (AMD EPYC).", "PBEsol single points for the adatom's vibrations in the DFT code, 2 runs (65 atoms): 22 to 24 s each on one H100.", "r²SCAN+rVV10 single point of a clean slab, with the search for lower states, in the DFT code (64 atoms): 2,544 s on 16 vCPUs (AMD EPYC 9755).", "r²SCAN+rVV10 states of a free atom in the DFT code (1 atoms): 150 s on 8 vCPUs (AMD EPYC).", "r²SCAN+rVV10 points that settle a minimum, and its search for lower states, in the DFT code (65 atoms): 75 s on one H100.", "r²SCAN+rVV10 points that settle a saddle, and its search for lower states, in the DFT code (65 atoms): 135 s on one H100.", "RPBE relaxation of a bulk metal in the DFT code (2 atoms): 9 s on 8 vCPUs (AMD EPYC).", "RPBE relaxation of a clean slab, 2 runs (64 atoms): 153 to 916 s each on 16 vCPUs (Intel Xeon).", "RPBE single point of a clean slab, with the search for lower states, in the DFT code (64 atoms): 1,692 s on 16 vCPUs (Intel Xeon).", "RPBE states of a free atom in the DFT code (1 atoms): 18 s on 8 vCPUs (AMD EPYC).", "RPBE points that settle a minimum, and its search for lower states, in the DFT code (65 atoms): 110 s on one H100.", "RPBE points that settle a saddle, and its search for lower states, in the DFT code (65 atoms): 56 s on one H100."]}